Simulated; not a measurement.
{"formula": "PbTiO3", "space_group": "P4mm", "property": "a dopant's or impurity's charge states, levels and formation energy", "of": {"defect": "Ga on Ti's site"}, "series": ["Guests on Ti's site in PbTiO3 (P4mm)", "Ga on Ti's site in different crystals"], "results": {"r²SCAN": {"method": {"name": "r²SCAN supercell at one k-point, searched from several starting structures in PBEsol, corrected for its size, and set against HSE06's band edges, with the energies of the states that are stable or nearly so from a larger supercell of 115 atoms", "program": "VASP 6.6.1 for the supercells and the alignment of the band edges, and our DFT code for the host's permittivities, gap in HSE06 and competing phases, with our own scripts for the search, the relaxations and the size correction", "known_error": "As it's run here, 23 levels of single acceptors were 0.20 eV from measured ones on average, or 48% of their mean depth, and mostly too deep. It gave no value for 1 more, which may be the harder ones. The tests of the method as it's run here weren't blind: the calculation, and our rules for which values count, were refined after results on those cases had been seen, though nothing was fitted to them. With earlier builds and no larger supercell, a blind test missed our pass mark on 15 acceptors, whose depths were 0.20 eV from measured ones on average (75% of the mean depth), and mostly too large. Formation energies were checked only for 8 interstitial 3d metals in Si, and were 0.43 eV (16%) from measured ones on average, and mostly too low.", "formation_energies": "They are VASP's, all raised by 0.08 eV, which is our DFT code's difference from it on single points at a charge of −1, each with its own elements. That is because VASP's PAW files here are lighter."}, "values": {"host_band_gap_in_HSE06_eV": 3.06, "stable_charges": [-1], "further_charges_may_be_stable": true, "transition_levels": [], "formation_energy_with_fermi_level_at_valence_band_top_eV": {"-1": 1.44}, "formation_energy_with_fermi_level_in_mid_gap_eV": -0.09, "growth_for_these_energies": {"favours_the_defect": "most", "chemical_potentials_from_elements_at_0_K_eV": {"Ga": -3.57, "Ti": -8.05}, "in_equilibrium_with": ["O₂ gas at 1000 K and 1 bar", "solid PbO from the Materials Project", "solid Ga₂O₃ from the Materials Project"]}}, "bader_charges": {"method": "Bader's partition of r²SCAN's density in our DFT code, on VASP's structures and spins, in units of e. They are usually much smaller than formal charges.", "by_the_cell's_charge": {"+1": {"guest": 1.99, "atom_that_it_replaces": 2.28, "nearest_neighbours": [{"element": "O", "count": 5, "mean_charge": -1.25, "in_the_perfect_crystal": -1.25}]}, "−1": {"guest": 1.97, "atom_that_it_replaces": 2.28, "nearest_neighbours": [{"element": "O", "count": 5, "mean_charge": -1.3, "in_the_perfect_crystal": -1.25}]}}}, "second_code": {"method": "Our DFT code repeated the stable states in r²SCAN as single points on VASP's structures and spins, with its own PAW files and its own energies of the elements. It then searched each for a lower electronic state, with the spin free and the atoms held. The structures, the band edges, any change in a larger supercell and any hydrogen-like estimate are taken from the first calculation, so those aren't checked.", "formation_energy_from_the_elements_in_mid_gap": {"VASP_eV": 4.31, "dft_eV": 4.39, "difference_as_percent": 1.9}, "search_by_charge": {"+1": "It found no state more than 0.05 eV lower.", "−1": "It found no state more than 0.05 eV lower."}}}, "HSE06": {"method": {"name": "HSE06 supercell at one k-point, with the atoms relaxed from where r²SCAN left them after a search in PBEsol, and corrected for its size, with r²SCAN's changes of energy in a larger supercell of 115 atoms", "program": "Our DFT code, after the semilocal runs in VASP 6.6.1, with our own scripts for the search, the relaxations and the size correction", "known_error": "As it's run here, 22 levels of single acceptors were 0.12 eV from measured ones on average, or 29% of their mean depth. It gave no value for 2 more, which may be the harder ones. The tests of the method as it's run here weren't blind: the calculation, and our rules for which values count, were refined after results on those cases had been seen, though nothing was fitted to them."}, "values": {"host_band_gap_eV": 3.12, "stable_charges": null, "transition_levels": [{"charges": "+1/-1", "above_valence_band_eV": null, "below_conduction_band_eV": null}]}}, "DD-RSH-CAM": {"method": {"name": "DD-RSH-CAM supercell at one k-point, with the atoms relaxed from where r²SCAN left them after a search in PBEsol, and corrected for its size, with r²SCAN's changes of energy in a larger supercell of 115 atoms", "program": "Our DFT code, after the semilocal runs in VASP 6.6.1, with our own scripts for the search, the relaxations and the size correction", "known_error": "As it's run here, 20 levels of single acceptors were 0.53 eV from measured ones on average, or 122% of their mean depth, and mostly too deep. We count that as a miss. It gave no value for 4 more, which may be the harder ones. The tests of the method as it's run here weren't blind: the calculation, and our rules for which values count, were refined after results on those cases had been seen, though nothing was fitted to them."}, "values": {"host_band_gap_eV": 3.86, "stable_charges": null, "transition_levels": [{"charges": "+1/-1", "above_valence_band_eV": null, "below_conduction_band_eV": null}]}}}, "agreement": "This defect has settled charges or levels only in r²SCAN, so no other functional confirms them.", "formation_energy_from_the_elements_in_mid_gap": {"about": "The guest comes from its element at 0 K, and any atom that it replaces returns to its own, so no compound limits their chemical potentials. The Fermi level is in the middle of HSE06's gap, and each method has its own lowest charge there. The elements have r²SCAN's structures and magnetic orders in each method, but for weak moments and moves worth under 0.05 eV, and any change that r²SCAN found in a larger supercell is added in each. Unless it's noted otherwise, the r²SCAN and rev-vdW-DF2 values are VASP's, shifted by our DFT code's difference from it on single points in r²SCAN. The HSE06 value comes from the same code and supercells as its levels, with no dispersion forces. The rev-vdW-DF2 value comes from single points in VASP on r²SCAN's structures and spins, at each charge within 0.5 eV of the lowest in r²SCAN. HSE06's and rev-vdW-DF2's formation energies haven't been checked against measurements. HSE06's value rests on elemental Ti, and a hybrid is poorly suited to a metal with partly filled d bands.", "r²SCAN": {"program": "VASP, shifted towards our DFT code", "charge": -1, "energy_eV": 4.39}, "HSE06": {"program": "our DFT code", "charge": -1, "energy_eV": 4.51, "by_charge_with_fermi_level_at_valence_band_top_eV": {"−1": 6.07}}, "rev-vdW-DF2": {"program": "VASP, shifted towards our DFT code", "charge": -1, "energy_eV": 4.2}, "agreement": {"on_the_sign": "they agree", "spread_eV": 0.31, "spread_as_percent_of_the_mean_size": 7}}, "explaining_quantities": {"about": "These are for the first supercell, and the charges that came out stable, except those whose energy is only an estimate. Each functional relaxes from the last one's structure, and stops once it's predicted to gain under 8 meV more (16 in r²SCAN, after its first step), so distances may be a few hundredths of an Å off its own minimum, or still the last one's. One k-point can split bonds that should be equal, by as much as 6% for a soft centre in a narrow gap, and so a splitting of that size doesn't show a real distortion. A guest's move off its site may be false too. Orbitals are Kohn–Sham ones at the supercell's one k-point, which misses the band edges, and count from that functional's own valence-band top with no correction for the cell's charge, so they aren't transition levels. The nearest atoms needn't all be bonded.", "host_band_edges_on_r²SCAN's_structure_with_the_mean_potentials_aligned": {"r²SCAN": {"valence_band_top_eV": 0.0, "conduction_band_bottom_eV": 2.14}, "HSE06": {"valence_band_top_eV": -0.37, "conduction_band_bottom_eV": 2.69}}, "host_static_permittivity_in_r²SCAN_principal_values": [16.8, 52.2, 52.2], "r²SCAN": {"moments_and_shares": "within VASP's atomic spheres", "nearest_atoms_of_the_replaced_atom_Å": {"O": [1.76, 1.97, 1.97, 1.97, 1.97]}, "by_charge": {"+1": {"is_settled": false, "nearest_atoms_Å": {"O": [1.89, 1.95, 1.97, 1.98, 2.02]}, "guest_off_its_site_Å": 0.1, "largest_move_of_a_host_atom_Å": 0.53, "the_cell's_moment_μB": 0, "highest_filled_orbital": {"eV": -0.6, "percent_on_the_guest": 0}, "lowest_empty_orbital": {"eV": 0.54, "percent_on_the_guest": 1}}, "-1": {"nearest_atoms_Å": {"O": [1.85, 1.99, 1.99, 1.99, 1.99]}, "guest_off_its_site_Å": 0.08, "largest_move_of_a_host_atom_Å": 0.17, "the_cell's_moment_μB": 0, "highest_filled_orbital": {"eV": -0.48, "percent_on_the_guest": 0}, "lowest_empty_orbital": {"eV": 2.2, "percent_on_the_guest": 0}}}}, "HSE06": {"moments_and_shares": "Hirshfeld's and Voronoi's, in our DFT code", "nearest_atoms_of_the_replaced_atom_Å": {"O": [1.72, 1.98, 1.98, 1.98, 1.98]}, "by_charge": {"+1": {"is_settled": false, "nearest_atoms_Å": {"O": [1.88, 1.96, 1.98, 1.99, 2.05]}, "guest_off_its_site_Å": 0.12, "largest_move_of_a_host_atom_Å": 0.61, "the_cell's_moment_μB": 0, "highest_filled_orbital": {"eV": -0.65, "percent_on_the_guest": 0}, "lowest_empty_orbital": {"eV": 1.38, "percent_on_the_guest": 1}}, "-1": {"is_settled": false, "nearest_atoms_Å": {"O": [1.83, 2.0, 2.0, 2.0, 2.0]}, "guest_off_its_site_Å": 0.09, "largest_move_of_a_host_atom_Å": 0.2, "the_cell's_moment_μB": 0, "highest_filled_orbital": {"eV": -0.51, "percent_on_the_guest": 0}, "lowest_empty_orbital": {"eV": 3.21, "percent_on_the_guest": 0}}}}, "DD-RSH-CAM": {"moments_and_shares": "Hirshfeld's and Voronoi's, in our DFT code", "nearest_atoms_of_the_replaced_atom_Å": {"O": [1.71, 1.98, 1.98, 1.98, 1.98]}, "by_charge": {"+1": {"is_settled": false, "nearest_atoms_Å": {"O": [1.87, 1.95, 1.97, 1.99, 2.07]}, "guest_off_its_site_Å": 0.13, "largest_move_of_a_host_atom_Å": 0.64, "the_cell's_moment_μB": 0, "highest_filled_orbital": {"eV": -0.64, "percent_on_the_guest": 0}, "lowest_empty_orbital": {"eV": 1.94, "percent_on_the_guest": 1}}, "-1": {"is_settled": false, "nearest_atoms_Å": {"O": [1.82, 2.0, 2.01, 2.0, 2.01]}, "guest_off_its_site_Å": 0.09, "largest_move_of_a_host_atom_Å": 0.21, "the_cell's_moment_μB": 0, "highest_filled_orbital": {"eV": -0.51, "percent_on_the_guest": 0}, "lowest_empty_orbital": {"eV": 3.94, "percent_on_the_guest": 0}}}}}, "structure": {"host": {"relaxed_in": "r²SCAN", "relaxed_by": "our DFT code", "cell": {"a": 3.842, "c": 4.483}, "sites": [["Pb", "1a", 0, 0, 0], ["Ti", "1b", 0.5, 0.5, 0.4515], ["O", "1b", 0.5, 0.5, 0.8398], ["O", "2c", 0.5, 0, 0.3487]], "starting_structure": "a measured one from the Crystallography Open Database"}, "defect_in_r²SCAN": {"supercell_vectors_Å": [[7.685, -3.842, 4.483], [3.842, 7.685, -4.483], [-3.842, 7.685, 4.483]], "the_16_nearest_atoms_from_the_guest_by_charge_Å": {"+1, not settled": [["O", 0.29, -0.31, 1.84], ["O", -0.06, -1.84, -0.64], ["O", 1.87, 0.05, -0.62], ["O", -0.02, 1.93, -0.42], ["O", -1.99, 0.06, -0.37], ["O", -0.04, 0.13, -2.78], ["Pb", 1.79, 1.94, -2.04], ["Pb", -2.0, -1.84, -1.99], ["Pb", 1.84, -1.8, -2.19], ["Pb", -1.97, 1.93, -2.0], ["Pb", 1.8, 1.91, 2.47], ["Pb", -1.9, -1.87, 2.45], ["Ti", -0.01, -3.68, -0.08], ["Ti", 3.69, 0.0, -0.01], ["Pb", 1.8, -1.84, 2.65], ["Pb", -2.0, 1.99, 2.45]], "-1": [["O", 0.0, 0.0, 1.85], ["O", 0.0, -1.91, -0.53], ["O", -1.91, 0.0, -0.53], ["O", 1.92, 0.0, -0.52], ["O", 0.0, 1.92, -0.52], ["O", 0.01, 0.0, -2.86], ["Pb", 1.88, -1.89, -2.08], ["Pb", -1.89, -1.89, -2.09], ["Pb", -1.89, 1.89, -2.08], ["Pb", 1.88, 1.9, -2.08], ["Pb", 1.86, 1.86, 2.35], ["Pb", -1.87, 1.87, 2.36], ["Pb", -1.87, -1.88, 2.36], ["Pb", 1.88, -1.87, 2.36], ["Ti", 3.82, 0.0, -0.08], ["Ti", -3.82, 0.01, -0.08]]}}}, "notes": {"on all the methods": ["Charges from +1 to −1 were calculated, in a supercell of 60 atoms whose images lie 9.7 Å apart. There, at one mean-value k-point, away from Γ, VASP relaxed 23 defect structures with PBEsol, and then, with r²SCAN, the best at each charge that the defect held. A relaxation stops, often at its first step in the second functional, once it is predicted to gain under 4 meV more in the first or 8 meV in the second (16 after its first step), and that gain is counted. One that runs out of steps may have up to 50 meV left. The size correction (after Kumagai and Oba) uses a static permittivity of 17 to 52 by axis. Of the structures in PBEsol, 12 began from random distortions, at charges of +1, 0 and −1. Where PBEsol left other forms near the best there, the lowest few were relaxed in r²SCAN too. That stage found no clearly lower state that is counted.", "This Ga has no valence electron left to give once the defect's charge is −1, so at +1 the further holes are on the host's atoms.", "Only the nearest neighbours are listed, so longer bonds may be left out.", "Every value leaves out spin–orbit coupling, which in r²SCAN narrows the host's gap by 0.02 eV (1%).", "The host was relaxed with its symmetry kept. On a coarser k-mesh that both codes took, VASP's gap with the supercell's PAW files differs from our DFT code's in HSE06 by −0.065 eV (−2.1%), and in DD-RSH-CAM by −0.062 eV (−1.7%). The conduction-band bottom is set by our DFT code's gap, so depths below it from VASP's cells would change by as much against VASP's own.", "DD-RSH-CAM's share of exact exchange comes from the electronic permittivity in r²SCAN, and wasn't made self-consistent. Fitted to the screening in the random-phase approximation on r²SCAN's bands, its inverse range is 1.40 Å⁻¹.", "The search can still miss a lower structure. In 91 settled defects of a random sample, twelve further random starting structures at each charge that they held lowered the least energy at some Fermi level by over 0.1 eV in 11, in r²SCAN's first supercell. The median of those falls was 0.4 eV (17% of the gap), and the largest 1.9 eV. Counting unstable charges too, 27 of 424 states fell by over 0.1 eV. This record's values include no such further random structures.", "To scale any error here, 0.1 eV is 3.3% of this crystal's gap in HSE06. The tests and other runs of ours that the methods' notes cite mostly used earlier builds of the programs."], "on r²SCAN": ["Aligned by the mean electrostatic potential, HSE06's valence-band top lies 0.37 eV below r²SCAN's, and its conduction-band bottom 0.55 eV above r²SCAN's, whose gap is 2.14 eV with the supercell's settings. Unless it is said below, a deep level stays put while those edges move, so its depth changes by that edge's shift.", "With r²SCAN, VASP also relaxed the states that are stable or nearly so in a larger supercell, of 115 atoms whose images lie 12.2 Å apart, and corrected them likewise. That changed their energies by −0.11 eV at +1, −0.24 eV at 0, −0.04 eV at 0 with the hole trapped and 0.00 eV at −1. The results include those changes, while the structures are the first cell's. Any other charge takes the change of the nearest one that was repeated without a trapped carrier. Counting from the valence-band top, the first cell alone gave (+1/−1) at 0.10 eV. Not all of that is settled.", "At a charge of −1, it has 5 O at 1.85 to 1.99 Å, where Ti had 5 O at 1.74 to 1.98 Å. At a charge of +1, it has 5 O at 1.89 to 2.02 Å, where Ti had 5 O at 1.74 to 1.98 Å.", "These further numbers aren't settled. The distortion that traps the hole costs 0.73 eV, so that its light would peak at 2.22 eV.", "At a charge of +1, but for the move of the valence-band top to HSE06's, holes are bound hardly more deeply than in the perfect crystal, if at all, and may lie on the host. So that charge isn't counted. Whether a charge more positive than −1 is stable isn't known, since that turns on an energy that this method can't give.", "These numbers aren't settled, and are only for information. With the Fermi level at the valence-band top, the formation energy came out at 1.12 eV at a charge of +1 and 1.33 eV at 0. Counted from the valence-band top, the runs put the level (+1/−1) at 0.16 eV.", "O₂ is taken as no richer than at 1000 K and 1 bar, and all else is at 0 K. With the Fermi level less than 1.62 eV below the conduction-band bottom its energy is below zero, so it would form until it had pushed the Fermi level back.", "In such a compound of Pb and Ti, HSE06's gap may be too wide as well as too narrow, and the levels' depths err with it. The edges' error also passes into the formation energies of charged states, and of those with a shallow or localised carrier.", "The chemical potentials rest on energies at 0 K in r²SCAN, by our DFT code, of the elements, the host and any competing phases, each relaxed within its symmetry and searched for lower magnetic states in small cells. Those phases were picked from lists of known and predicted crystals by earlier calculations and learned potentials' estimates, so one may have been missed. Unmeasured cells that seem to be only the host with a little of the guest weren't counted.", "Between the charges +1 and −1 this Ga's Bader charge changes by only 0.02 e, so the carriers that make that difference probably lie mostly on the host's atoms."], "on HSE06": ["Our DFT code then relaxed the perfect cell and four of the defect's structures in HSE06, on the same lattice. The perfect cell's atoms moved by up to 0.04 Å, which gained 0.22 eV, and the defect's structures were given the same moves beforehand. The valence-band top and the gap of 3.12 eV are HSE06's by our DFT code for the crystal's own cell, whose atoms were relaxed likewise, but on a k-mesh and with its symmetry kept. That widened the gap by 0.06 eV.", "The study in r²SCAN has these doubts. At a charge of +1, but for the move of the valence-band top to HSE06's, holes are bound hardly more deeply than in the perfect crystal, if at all, and may lie on the host. So that charge isn't counted. Whether a charge more positive than −1 is stable isn't known, since that turns on an energy that this method can't give. The hybrid started only from its structures, so a level beside a charge of +1 isn't settled here either.", "At each structure's end our DFT code searched for a lower electronic state, with the net spin free. The atoms were held in that search, so it can miss a state that is lower only once they have moved. For the states that count it found none more than 0.03 eV lower.", "With r²SCAN, VASP also relaxed the states that are stable or nearly so in a larger supercell, of 115 atoms whose images lie 12.2 Å apart, and corrected them likewise. That changed their energies by −0.11 eV at +1, −0.04 eV at 0 and 0.00 eV at −1. HSE06 wasn't run in that cell, and its energies at those charges are given the same changes. Any other charge takes the change of the nearest one that was repeated without a trapped carrier. Where its own hole is spread and not trapped, that state takes the change of the one without it.", "As the Fermi level rises through the gap, the defect's charge seems to go from +1 to −1. (+1/−1) isn't settled, and came out 0.12 eV above the valence-band top and 2.99 eV below the conduction-band bottom. It takes more than one electron at once (negative U), and there the charge 0 lies 0.12 eV higher by a hydrogen-like estimate.", "Counting from the valence-band top, the study from r²SCAN's energies, in HSE06's gap of 3.06 eV on r²SCAN's structure, has (+1/−1) at 0.16 eV. Not all of that study's levels are settled.", "At a charge of −1, it has 5 O at 1.83 to 2.00 Å, where Ti had 5 O at 1.70 to 1.98 Å. At a charge of +1, it has 5 O at 1.88 to 2.05 Å, where Ti had 5 O at 1.70 to 1.98 Å.", "The defect's own relaxation in HSE06 gained 0.07 eV at +1, 0.02 eV at 0 and 0.01 eV at −1.", "In such a compound of Pb and Ti, HSE06's gap may be too wide as well as too narrow, and the levels' depths err with it."], "on DD-RSH-CAM": ["Our DFT code then relaxed the perfect cell and four of the defect's structures in DD-RSH-CAM, on the same lattice. The perfect cell's atoms moved by up to 0.05 Å, which gained 0.43 eV, and the defect's structures were given the same moves beforehand. The valence-band top and the gap of 3.86 eV are DD-RSH-CAM's by our DFT code for the crystal's own cell, whose atoms were relaxed likewise, but on a k-mesh and with its symmetry kept. That widened the gap by 0.10 eV. DD-RSH-CAM's share of exact exchange falls from 100% at short range to 17% at long range, which is the inverse of the crystal's electronic permittivity, and is half way between at 0.3 Å. Where a band edge is made of d levels whose shell isn't full, DD-RSH-CAM's gap can be far too wide: by 1 to 3 eV in the monoxides from MnO to NiO (Liu et al., 2020, J. Phys.: Condens. Matter 32, 015502). In our tests it is 0.7 eV too wide in TiO₂, whose shell is empty, and in LiCoO₂, whose cobalt has no moment, it is 6.5 eV where HSE06 gives 4.2.", "The study in r²SCAN has these doubts. At a charge of +1, but for the move of the valence-band top to HSE06's, holes are bound hardly more deeply than in the perfect crystal, if at all, and may lie on the host. So that charge isn't counted. Whether a charge more positive than −1 is stable isn't known, since that turns on an energy that this method can't give. The hybrid started only from its structures, so a level beside a charge of +1 isn't settled here either.", "At each structure's end our DFT code searched for a lower electronic state, with the net spin free. The atoms were held in that search, so it can miss a state that is lower only once they have moved. For the states that count it found none more than 0.03 eV lower.", "With r²SCAN, VASP also relaxed the states that are stable or nearly so in a larger supercell, of 115 atoms whose images lie 12.2 Å apart, and corrected them likewise. That changed their energies by −0.11 eV at +1, −0.04 eV at 0 and 0.00 eV at −1. DD-RSH-CAM wasn't run in that cell, and its energies at those charges are given the same changes. Any other charge takes the change of the nearest one that was repeated without a trapped carrier. Where its own hole is spread and not trapped, that state takes the change of the one without it.", "As the Fermi level rises through the gap, the defect's charge seems to go from +1 to −1. (+1/−1) isn't settled, and came out 0.39 eV above the valence-band top and 3.47 eV below the conduction-band bottom. It takes more than one electron at once, but there the charge 0 lies 0.09 eV higher, so near that a negative U isn't shown.", "Counting from the valence-band top, the study from r²SCAN's energies, in HSE06's gap of 3.1 eV, has (+1/−1) at 0.16 eV. That puts (+1/−1) 2.90 eV below HSE06's conduction-band bottom. Not all of that study's levels are settled.", "At a charge of −1, it has 5 O at 1.82 to 2.01 Å, where Ti had 5 O at 1.69 to 1.98 Å. At a charge of +1, it has 5 O at 1.87 to 2.07 Å, where Ti had 5 O at 1.69 to 1.98 Å.", "The defect's own relaxation in DD-RSH-CAM gained 0.12 eV at +1, 0.13 eV at 0 and 0.02 eV at −1.", "The following capture's numbers are only for information, and aren't settled, since one of its two states isn't counted as stable. At a charge of 0 the defect can capture an electron from the conduction-band bottom, which frees 3.55 eV. The atoms then move, by 4.0 amu^½ Å in mass-weighted distance, and give 0.86 eV to phonons, so the emission peaks at 2.69 eV. Of that relaxation, 0.31 eV is the correction for the cell's size, mostly for the ions' polarisation beyond it. The motion and its forces are only those within the cell. By the forces that set off that motion, the phonons' mean energy is 44 meV, and so the Huang–Rhys factor is 20. That makes the band 0.46 eV wide at half its height in the cold, and 0.55 eV at 300 K. The two states' parabolas cross 2.1 eV up, which is the classical barrier to capture without light. Any error in DD-RSH-CAM's gap passes into these energies. This capture is at the level (0/−1), 0.31 eV above the valence-band top and 3.55 eV below the conduction-band bottom. That isn't among the levels above, since the state at a charge of 0 misses being stable by 0.09 eV where it comes nearest. In that state, with one unpaired electron and 66% of the atoms' spin on one O, it has 5 O at 1.89 to 1.98 Å, where Ti had 5 O at 1.69 to 1.98 Å."]}, "run_times": ["HSE06 single point, with a search for lower states, in our DFT code (60 atoms): 646 s on 8 vCPUs (Intel Xeon).", "HSE06 relaxation, with a search for lower states, in our DFT code, 5 runs (60 atoms): 222 to 975 s each on 8 vCPUs (AMD EPYC, Intel Xeon).", "HSE06 band edges of the host in our DFT code (5 atoms): 8 s on 16 vCPUs (AMD EPYC).", "HSE06 relaxation of the host's own cell in our DFT code (5 atoms): 46 s on 8 vCPUs (Intel Xeon).", "HSE06 band edges of the host in our DFT code (5 atoms): 23 s on 8 vCPUs (Intel Xeon).", "DD-RSH-CAM single point, with a search for lower states, in our DFT code, 2 runs (60 atoms): 383 to 418 s each on 8 vCPUs (AMD EPYC, Intel Xeon).", "DD-RSH-CAM relaxation, with a search for lower states, in our DFT code, 5 runs (60 atoms): 459 to 2,202 s each on 8 vCPUs (AMD EPYC, Intel Xeon).", "DD-RSH-CAM band edges of the host in our DFT code (5 atoms): 13 s on 16 vCPUs (AMD EPYC).", "DD-RSH-CAM relaxation of the host's own cell in our DFT code (5 atoms): 74 s on 8 vCPUs (Intel Xeon).", "DD-RSH-CAM band edges of the host in our DFT code (5 atoms): 29 s on 8 vCPUs (AMD EPYC).", "HSE06 single point of a reference in our DFT code, 2 runs (2 to 4 atoms): 37 s each on 8 vCPUs (AMD EPYC).", "r²SCAN single point, with a search for lower states, in our DFT code, 3 runs (60 atoms): 53 to 190 s each on 8 vCPUs (Intel Xeon).", "r²SCAN single point of a reference in our DFT code, 2 runs (2 to 4 atoms): 4 to 6 s each on 8 vCPUs (AMD EPYC)."]}